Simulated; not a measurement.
{"formula": "Ba2SrWO6", "space_group": "C2/m", "property": "point defect", "of": {"defect": "F on O's site", "site": ["O", "4i", 0.2815, 0, 0.2089]}, "method": {"name": "r²SCAN supercell at one k-point, searched from several starting structures in PBEsol, relaxed in VASP, given its energies by single points in our DFT code, corrected for its size, and set against HSE06's band edges", "program": "VASP 6.6.1 for the supercells' structures, with our DFT code for their energies, our DFT code for the band edges and the permittivity, and pydefect 0.10.1 for the correction", "known_error": "Twenty donors' levels were 0.15 eV from measured ones on average, but the seven deeper than 0.1 eV were 0.4 off and the worst 1.4; formation energies were 0.5 eV off for Schottky and Frenkel pairs, nearly all in halides, and a like calculation of neutral oxygen vacancies was 0.8 eV off. All those tests but the oxygen vacancies' had VASP's energies for the supercells, and not our DFT code's. The cells weren't relaxed again in our DFT code, which would usually change the energies only slightly. A capture's relaxation and emission peak are more sensitive to that."}, "notes": ["Only the nearest neighbours are listed, so longer bonds may be left out. In such a compound of W, HSE06's gap may be too wide as well as too narrow, and the levels' depths err with it. The edges' error also passes into the formation energies of charged states, and of those with a shallow or localised carrier.", "The remaining notes are on the crystal's structure and ground state.", "In a wide-gap oxide of Ti, V, Nb, Ta, Mo or W, the gap in r²SCAN is typically 0 to 15% below the measured edge of absorption, by our tests."], "caution": "Some of these results are doubtful; see the notes after them.", "values": {"host_band_gap_eV": 4.3, "stable_charges": [1, 0], "further_charges_may_be_stable": true, "transition_levels": [{"charges": "+1/0", "above_valence_band_eV": 3.77, "below_conduction_band_eV": 0.53, "kind": "electron localised at the defect"}], "formation_energy_with_fermi_level_at_valence_band_top_eV": {"+1": -2.95, "0": 0.82}, "formation_energy_with_fermi_level_in_mid_gap_eV": -0.8, "growth_for_these_energies": {"favours_the_defect": "most", "chemical_potentials_from_elements_at_0_K_eV": {"F": -5.07, "O": -3.75}, "in_equilibrium_with": ["elemental W", "solid BaF₂ from the Materials Project", "solid SrF₂ from the Materials Project"]}, "unpaired_electrons": {"+1": 0, "0": 1}, "capture_of_a_carrier": {"charge_before": 0, "captures": "hole", "zero_phonon_line_eV": 3.77, "relaxation_energy_eV": 0.95, "mean_phonon_energy_meV": 81, "huang_rhys_factor": 11.8, "classical_barrier_to_nonradiative_capture_eV": 2.1, "emission_peak_if_radiative_eV": 2.83, "emission_width_at_300_K_eV": 0.68}}, "structure": {"cell": {"a": 10.444, "b": 6.036, "c": 6.138, "beta": 125.03}, "sites": [["Ba", "4i", 0.2477, 0, 0.7409], ["Sr", "2a", 0, 0, 0], ["W", "2d", 0, 0.5, 0.5], ["O", "4i", 0.2815, 0, 0.2089], ["O", "8j", 0.0404, 0.2749, 0.3233]], "relaxed_in": "r²SCAN", "starting_structure": "a calculated one from the Materials Project"}, "ground_state": {"method": "r²SCAN", "program": "our DFT code", "energy_above_hull_meV_per_atom": 0, "magnetic_order": "none"}, "notes_on_the_results": {"notes": ["Charges from +1 to −1 were calculated, in a supercell of 60 atoms whose images lie 10.4 Å apart. There, at one mean-value k-point, away from Γ, VASP relaxed ten defect structures with PBEsol, and then, with r²SCAN, the best at each charge that the defect held. A relaxation stops, often at its first step in the second functional, once it is predicted to gain under 4 meV more in the first or 8 meV in the second, and that gain is counted. One that runs out of steps may have up to 50 meV left. The size correction (after Kumagai and Oba) uses a static permittivity of 19 to 31 by axis. Of two sites it is on the one that is lowest at a charge of +1, by 0.05 eV in PBEsol. Its other charges were started only there, and on another site its levels may differ.", "Aligned by the mean electrostatic potential, HSE06's valence-band top lies 0.72 eV below r²SCAN's, and its conduction-band bottom 0.35 eV above r²SCAN's, whose gap is 3.23 eV with the supercell's settings. These values leave out spin–orbit coupling, which narrows the ground state's gap by 0.02 eV. Unless it is said below, a deep level stays put while those edges move, so its depth changes by that edge's shift.", "The formation energies and levels are from single points in our DFT code with r²SCAN, at the same k-point, on the structures that VASP relaxed: the perfect cell's and the defect's at a charge of +1, and also as the trapped electron distorts it. The elements' energies are our DFT code's too, as the chemical potentials are. The structures, the spins, the orbitals that decide which states count and the relaxation that follows a capture are VASP's. So are r²SCAN's own gap and band edges above, and the energy by which the perfect crystal traps a carrier, which therefore compares only roughly with the energies here.", "At the level (+1/0) the electron is localised on a single W (one with 1 F and 5 O neighbours). Its energy is taken from the orbital that it fills, in the distorted cell with that orbital empty, since r²SCAN would spread it out, and moves with the conduction-band bottom from r²SCAN to HSE06. It isn't known whether the defect can turn negative, since no starting structure put a second electron into the first one's distortion.", "At a charge of +1, it has 1 W at 2.23 Å, 1 Sr at 2.39 Å, 3 Ba at 2.67 to 3.14 Å and 4 O at 2.71 Å, where O had 1 W at 1.93 Å, 1 Sr at 2.44 Å, 3 Ba at 2.69 to 3.07 Å and 4 O at 2.73 Å. At a charge of 0 the defect has the localised electron. 72% of its orbital is on one W. The W's 5 bonds to O, of 1.81 to 1.90 Å, change by between −0.01 and +0.07 Å, and its bond to F, of 2.23 Å, lengthens by 0.03 Å.", "At a charge of 0 the defect can capture a hole from the valence-band top, which frees 3.77 eV. The atoms then move, by 2.8 amu^½ Å in mass-weighted distance, and give 0.95 eV to phonons, so the emission peaks at 2.83 eV. Of that relaxation, 0.37 eV is the correction for the cell's size, mostly for the ions' polarisation beyond it. The motion and its forces are only those within the cell. By the forces that set off that motion, the phonons' mean energy is 81 meV, and so the Huang–Rhys factor is 12. That makes the band 0.65 eV wide at half its height in the cold, and 0.68 eV at 300 K. The two states' parabolas cross 2.1 eV up, which is the classical barrier to capture without light. Any error in HSE06's gap passes into these energies. Stiff modes rule the phonons' mean energy, so the Huang–Rhys factor is a lower bound. The hole is taken from its band's edge, though by this method it first traps itself in this crystal, by 0.81 eV, which would lower the zero-phonon line by as much. In our tests in GaN, this method's emission peaks were 0.15 to 0.9 eV too low.", "At a charge of −1 the extra electrons spread widely from each of the search's usual starting structures that settled in PBEsol, whose conduction band lies too low. A DX centre isn't ruled out.", "By this method an electron also traps itself in the perfect crystal, by 0.21 eV, so no more than the rest of its depth binds it to the defect.", "F₂ and O₂ are taken as no richer than at 1000 K and 1 bar, and all else is at 0 K. With the Fermi level less than 2.95 eV above the valence-band top its energy is below zero, so it would form until it had pushed the Fermi level back. The supercell's shape and volume were held, and the strain around this F reaches its images, so the formation energies may be too high or too low."]}, "run_times": {"this_property": ["Our DFT code, r²SCAN single point (10 atoms, 4×4×4 k-mesh): 9 s on 4 vCPUs (AMD EPYC).", "Our DFT code, HSE06 single point with band energies (10 atoms, 3×3×3 k-mesh, bands at 5 k-points): 32 s on 16 vCPUs (AMD EPYC).", "Our DFT code, r²SCAN single point with band energies (10 atoms, 5×5×5 k-mesh, bands at 4 k-points): 13 s on 4 vCPUs (AMD EPYC).", "Our DFT code, r²SCAN DFPT Γ-point phonons, permittivity and Born charges with their ground state (10 atoms, 4×4×4 k-mesh, further k-points of its own for the field's response): 24 s on 16 vCPUs (AMD EPYC).", "pydefect, finite-size charge corrections, 13 runs: 2 to 3 s each on 4 vCPUs (Intel Xeon), summing to 27 s.", "Our DFT code, r²SCAN single point, 3 runs (60 atoms, 1 k-point): from 90 s to 2.2 min (both of those: charged cell) on 4 vCPUs (Intel Xeon), summing to 5.3 min.", "Our DFT code, r²SCAN single point with band energies (10 atoms, 5×5×5 k-mesh, bands at 16 k-points): 25 s on 4 vCPUs (Intel Xeon).", "Its runs, timed or not, include those on the perfect crystal, and any on an element, but not those behind its hull of competing phases."]}}